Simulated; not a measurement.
{"material": "rutile TiO₂ with 2 Al for Ti and 1 O vacancy in 16 formula units, in the lowest arrangement found, as a (001) film at +1% biaxial strain", "wanted": "its permittivity, soft modes and gap, as a capacitor's dielectric", "series": ["rutile TiO₂ with 2 Al for Ti and 1 O vacancy in 16 formula units, in the lowest arrangement found, as a (hkl) film at +1% biaxial strain: the film's plane changes", "rutile TiO₂ with 2 Al for Ti and 1 O vacancy in 16 formula units, in the lowest arrangement found, as a (001) film under biaxial strain: the strain changes", "rutile TiO₂ with n times 2 Al for Ti and 1 O vacancy, in the lowest arrangement found, as a (001) film at +1% biaxial strain: the share changes"], "method": "Plane-wave PAW DFT in VASP 6.6.1 (a patched build, r10), at 0 K and without spin, in a neutral periodic cell, Ti₁₄Al₂O₃₁. It has a cutoff of 600 eV, mostly the GW potentials, a correction for Pulay stress, and 8 k-points, moved a quarter of a step off Γ. The learned potential PET-MAD relaxed all 44 distinct arrangements of the added and missing atoms, and the film keeps the stress-free cell's. It then searched for distortions from 33 shaken starts, and PBEsol relaxed its lowest minimum. The arrangements had two searches, of which the second and longer favoured symmetric ones, and replaced the first only if PBEsol put it 3 meV per formula unit lower. Each functional relaxed the atoms and the lattice itself, and went on downhill wherever a vibration at Γ was unstable, alone or with a strain, whose stiffness was taken from the learned potential. So only distortions with this cell's period were tried. The film is a bulk cell with no surfaces, which can stretch and shear out of its plane. Its strain is counted from the stress-free cell's lattice in the same functional, with the shear that its dopants' order gives it, and is positive in tension. Force constants are by central differences: along all 138 directions in PBEsol, and along the soft and polar ones (20 in r²SCAN+rVV10 and 17 in the LDA) in the others, with PBEsol's between the rest. Optical permittivities and Born charges are by perturbation theory, which VASP doesn't have for meta-GGAs. So each permittivity that is labelled r²SCAN+rVV10 has that functional's structure and forces, but PBEsol's optical part and Born charges on that structure. For fields of 1 MV/cm, the atoms are relaxed at fixed strain under the field's forces on their zero-field Born charges, with the symmetry that the field leaves. Gaps are on a finer mesh through Γ. A hybrid's is for the r²SCAN+rVV10 structure, as PBEsol's gap there plus the hybrid's change from it on a coarse mesh. The dielectric-dependent hybrid is PBE0 with its share of exact exchange set to 1 over PBEsol's mean optical permittivity there.", "definitions": "Permittivities are relative and at fixed strain, for one domain with classical ions at 0 K, and have no part from moving walls, hopping defects or carriers. a, b and c are the conventional axes of the ideal rutile structure, as this cell deforms them. Where it shears them, values along a, b and c are along the three perpendicular directions that lie nearest to them. A mean is a third of the trace. A numerical range is for every force constant being 0.1 eV/Å² stiffer or softer, and a permittivity is given as over a value where a direction that carries a dipole is too flat to resolve. The permittivity between two fields is the change in electric displacement over the change in field, each applied to the relaxed cell. An axis's soft mode is the lowest transverse vibration that gives at least a tenth of the ions' permittivity along it, or else the one that gives most. Where several give about a tenth, a slight change in the forces can change which that is. Even with no strain, a film's plane can split equal vibrations, and so their share. A negative frequency is an imaginary one. A polar distortion is one that allows a polarisation which the ions on their ideal sites wouldn't, and may be only a dopant's off-centring. Shifts are from the nearest ideal sites, less the anions' mean shift. Their polarisation has no part from the electrons, and includes that of the atoms that move around a dopant or vacancy, which isn't ferroelectricity. Space groups hold within 0.012 Å, and coordinations are Hoppe's effective ones. A cell's framework is the bonds of the cations on Ti's sites, up to 1.3 times each one's mean length. The cell counts as its phase while it keeps most of the ideal framework's bonds, gains few others, and keeps roughly its shape, so it may be tilted, distorted, or rebuilt around a dopant.", "known_errors": ["Against measurements, where the first method is judged by marks that were set beforehand. In these checks alone, a cell with any polar distortion counts as having a 1/ε of 0, since none of the measured crystals is ferroelectric.", "1/ε of rutile, anatase, SnO₂ and GeO₂ at room temperature, in r²SCAN+rVV10, PBEsol and the LDA: 7 values are off by a mean 27%, 31% and 21%, or with signs −23%, −31% and −19% (mark 20%). That misses.", "1/ε of rutile, titanates and BaZrO₃ under 50 K, in r²SCAN+rVV10, PBEsol and the LDA: 6 values are off by a mean 32%, 49% and 31%, or with signs −27%, −49% and −2.7% (mark 20%). That misses.", "1/ε between undoped oxides or their axes, in r²SCAN+rVV10, PBEsol and the LDA: 20 changes are off by 23%, 24% and 26% of their mean size (mark 50%); the sign is right in 20, 20 and 20 of 20 (mark 80%). That passes. Scored again afterwards, with each polar cell's own permittivity: 20 changes are off by 24%, 26% and 26% of their mean size; the sign is right in 20, 19 and 20 of 20.", "1/ε with doping or alloying, in rutile, perovskites and MgO, where Al in rutile has only a sign, in r²SCAN+rVV10, PBEsol and the LDA: 7 changes are off by 132%, 122% and 136% of their mean size (mark 50%); the sign is right in 8, 5 and 7 of 10 (mark 80%). That misses. Scored again afterwards, with each polar cell's own permittivity: 7 changes are off by 62%, 72% and 63% of their mean size; the sign is right in 8, 6 and 7 of 10.", "Anatase's soft mode under strain, with no measurement on strained rutile, in r²SCAN+rVV10, PBEsol and the LDA: 3 changes are off by 113%, 121% and 62% of their mean size (mark 50%); the sign is right in 3, 3 and 3 of 3 (mark 100%). That misses.", "SrTiO₃'s permittivity between ±1 MV/cm at room temperature, from a fit that is probably extrapolated, and which of two directions in rutile a field lowers more, in r²SCAN+rVV10, PBEsol and the LDA: 1 value is off by 39%, 54% and 17%, or with signs 39%, 54% and 17% (mark 30%); the sign is right in 1, 1 and 1 of 1 (mark 100%). That misses.", "Undoped oxides' soft modes at room temperature, in r²SCAN+rVV10, PBEsol and the LDA: 11 values are off by a mean 17%, 27% and 15%, or with signs −14%, −27% and −9% (mark 15%). That misses.", "Lattice constants from rutile to RuO₂, IrO₂ and SnO₂, in r²SCAN+rVV10, PBEsol and the LDA: 6 changes are off by 10%, 17% and 16% of their mean size (mark 20%); the sign is right in 6, 6 and 6 of 6 (mark 100%). That passes.", "Undoped oxides' lattice constants at room temperature, in r²SCAN+rVV10, PBEsol and the LDA: 12 values are off by a mean 0.2%, 0.3% and 1.2%, or with signs −0.2%, −0.3% and −1.2% (mark 0.5%). That passes.", "Undoped oxides' optical permittivity, which for the first method is PBEsol's on its structure, in r²SCAN+rVV10, PBEsol and the LDA: 7 values are off by a mean 15%, 16% and 15%, or with signs 15%, 16% and 15% (mark 10%). That misses.", "Undoped oxides' gaps, mostly optical ones, in HSE06, the dielectric-dependent hybrid, r²SCAN+rVV10, PBEsol and the LDA: 18 values are off by a mean 8%, 6%, 29%, 42% and 40%, or with signs −2.6%, 3.0%, −29%, −42% and −40% (mark 10%); 11 changes are off by 38%, 20%, 38%, 48% and 43% of their mean size (mark 50%); the sign is right in 10, 11, 10, 9 and 10 of 11 (mark 80%). That passes.", "Undoped rutile TiO₂ is much too soft here. So it probably turns polar too readily with strain or dopants. In PBEsol even the stress-free crystal distorts, by its vibration at (½, ½, ¼), which the real one doesn't.", "A ferroelectric cell's permittivity is that of one frozen domain. So a dopant or strain that makes it more polar can lower it here, and yet raise it at room temperature, by bringing the Curie point nearer. No such permittivity has a check against measurements.", "A finer k-mesh moved a soft mode's force constant by up to 0.1 eV/Å² in rutile, anatase and SrTiO₃, which is about 3% of a permittivity of 100, and 30% of one of 1,000. Equivalent axes can differ by as much. Four cases were repeated whole on finer meshes, which moved their gaps by under 1%.", "In the first 63 repeats in Quantum ESPRESSO, with other potentials, PBEsol's 1/ε differed by a median 3%. Soft crystals differed more: KTaO₃'s permittivity was about 330 here and 2,500 there, and BaO's 109 and 75.", "A doped cell is one arrangement, and not an average over them. So the arrangement, and the cell's shape, can decide the sign of a change, and of a trend with the share.", "The learned potential slightly favours polar forms. Of the first 135 cells that were searched again from another seed, two ended lower, by 1 and 4 meV per formula unit. "], "doubts": ["Some of these results are doubtful; see the notes after them."], "principal_static_permittivities": {"r²SCAN+rVV10": [71.1, 203, 790], "PBEsol": [79.3, 154, 238]}, "optical_permittivity_along_a_b_c": {"PBEsol on the r²SCAN+rVV10 structure": [6.13, 6.13, 7.66], "PBEsol": [6.05, 6.05, 7.47]}, "its_share_of_the_ions'_permittivity": {"r²SCAN+rVV10": [0.54, 0.54, 0.86], "PBEsol": [0.62, 0.62, 0.39]}, "the_cell's_lowest_and_highest_optical_vibration_per_cm": {"PBEsol": [60, 874]}, "gap_eV": {"r²SCAN+rVV10": 2.32, "PBEsol": 2.05, "HSE06": 3.5, "dielectric-dependent hybrid": 3.32}, "dielectric-dependent_hybrid's_share_of_exact_exchange": 0.151, "space_group": {"r²SCAN+rVV10": "Cm, with a polar distortion", "PBEsol": "Cm, with a polar distortion", "LDA": "Fmm2, whose arrangement is itself polar"}, "a_b_c_A": {"r²SCAN+rVV10": [4.614, 4.614, 2.923], "PBEsol": [4.626, 4.626, 2.916]}, "angles_deg": {"r²SCAN+rVV10": [90.0, 90.0, 88.9], "PBEsol": [90.0, 90.0, 88.9]}, "volume_per_formula_unit_A3": {"r²SCAN+rVV10": 31.11, "PBEsol": 31.2}, "as_a_film": {"normal_along_a_b_c": [0.0, 0.0, 1.0], "energy_over_the_stress-free_cell_meV_per_formula_unit": {"r²SCAN+rVV10": 6.6, "PBEsol": 5.8}}, "what_explains_them_in_r²SCAN+rVV10": {"by_element": {"Al": {"shortest_bond_A": 1.861, "coordination": 5.9, "largest_shift_A": 0.07}, "Ti": {"shortest_bond_A": 1.746, "coordination": 5.6, "largest_shift_A": 0.38}, "O": {"largest_shift_A": 0.17}}, "framework's_bonds": {"ideal": 93, "lost": 0, "new": 0}, "cations_on_the_sites_beside_each_anion_vacancy": ["Ti Ti Ti"], "valence_edge": {"elements'_shares": {"O": 0.97}}, "conduction_edge": {"elements'_shares": {"Ti": 0.95, "O": 0.05}}}, "changes": {"from": "rutile TiO₂ with 2 Al for Ti and 1 O vacancy in 16 formula units, in the lowest arrangement found, as a (001) film at 0% biaxial strain", "the gap, in eV": {"r²SCAN+rVV10": 0.01, "PBEsol": 0.04, "HSE06": -0.01, "dielectric-dependent hybrid": 0.02, "methods_agree_on_the_sign": "too close to tell"}}, "r²SCAN+rVV10_structure": {"cell_A": [[4.657, 4.657, 5.846], [4.658, 4.658, -5.846], [-4.57, 4.571, -5.846]], "fractional_positions": {"Al": "0.1229 0.3662 0.0000; 0.3655 0.1236 0.0000", "Ti": "0.0107 0.0112 0.0000; 0.1212 0.8737 0.4957; 0.0032 0.4887 0.5097; 0.3707 0.6241 0.4957; 0.2486 0.2438 0.4997; 0.6254 0.3694 0.5043; 0.4935 0.9984 0.4903; 0.8750 0.1198 0.5043; 0.2719 0.7625 0.0000; 0.6306 0.9164 0.0000; 0.4702 0.4707 0.0000; 0.9155 0.6313 0.0000; 0.7620 0.2723 0.0000; 0.7488 0.7436 0.5003", "O": "0.0955 0.0959 0.5000; 0.2212 0.2739 0.6987; 0.4722 0.0215 0.7015; 0.0205 0.4734 0.2988; 0.1143 0.5889 0.0000; 0.2733 0.2218 0.3018; 0.1499 0.1506 0.0000; 0.3357 0.3365 0.0000; 0.5882 0.1151 0.0000; 0.0284 0.9683 0.8066; 0.2888 0.7213 0.8074; 0.1514 0.6504 0.5013; 0.3423 0.8489 0.4938; 0.5282 0.4818 0.8073; 0.2218 0.7749 0.1934; 0.4006 0.4010 0.5000; 0.5955 0.5959 0.5000; 0.7744 0.2223 0.8066; 0.4814 0.5287 0.1926; 0.6501 0.1517 0.4987; 0.8485 0.3426 0.5062; 0.7209 0.2892 0.1927; 0.9678 0.0289 0.1934; 0.7216 0.7722 0.7012; 0.9715 0.5236 0.6982; 0.5226 0.9726 0.3013; 0.4046 0.9099 0.0000; 0.7707 0.7229 0.2985; 0.8401 0.8410 0.0000; 0.9092 0.4054 0.0000; 0.9007 0.9009 0.5000"}}, "notes_on_the_results": {"doubts": ["In r²SCAN+rVV10 and the LDA a vibration that carries a dipole is so soft that the static permittivity normal to the film is uncertain by more than 20%.", "The functionals differ more than twofold on the static permittivity normal to the film.", "The cell has a polar distortion in r²SCAN+rVV10 and PBEsol but not in the LDA, so their static permittivities may lie on opposite sides of a polar instability.", "In r²SCAN+rVV10 and PBEsol a field of 1 MV/cm seems to switch the cell to another polarisation or form, which may even lie slightly lower, so the permittivity between the fields includes that jump, and may not be reversible.", "In r²SCAN+rVV10, PBEsol and the LDA the cell is polar, so its permittivity may be a frozen ferroelectric's, and far from that at room temperature."]}, "run_times": ["a search with the learned potential PET-MAD, 2 runs (47 atoms): 107 to 302 s each on 16 vCPUs (AMD EPYC, Intel Xeon).", "a search with the learned potential PET-MAD (47 atoms): 489 s on 32 vCPUs (AMD EPYC).", "PBEsol relaxation in VASP, 7 runs (47 atoms): 439 to 1,021 s each on 32 vCPUs (AMD EPYC, Intel Xeon).", "PBEsol forces on displaced atoms in VASP, 26 runs (47 atoms): 895 to 2,629 s each on 32 vCPUs (AMD EPYC, Intel Xeon).", "r²SCAN+rVV10 relaxation in VASP, 5 runs (47 atoms): 1,452 to 1,825 s each on 32 vCPUs (AMD EPYC, Intel Xeon).", "PBEsol permittivity and Born charges by perturbation theory in VASP, 3 runs (47 atoms): 1,671 to 4,740 s each on 32 vCPUs (AMD EPYC).", "r²SCAN+rVV10 forces on displaced atoms in VASP, 15 runs (47 atoms): 851 to 1,839 s each on 32 vCPUs (AMD EPYC, Intel Xeon).", "r²SCAN+rVV10 relaxation under constant forces in VASP, 7 runs (47 atoms): 1,345 to 2,674 s each on 32 vCPUs (AMD EPYC, Intel Xeon).", "r²SCAN+rVV10 levels on a fine mesh in VASP (47 atoms): 988 s on 32 vCPUs (AMD EPYC).", "PBEsol relaxation under constant forces in VASP, 4 runs (47 atoms): 413 to 1,305 s each on 32 vCPUs (AMD EPYC).", "PBEsol levels on a fine mesh in VASP, 3 runs (47 atoms): 510 to 990 s each on 32 vCPUs (AMD EPYC).", "LDA relaxation in VASP, 2 runs (47 atoms): 993 to 1,331 s each on 32 vCPUs (AMD EPYC).", "LDA forces on displaced atoms in VASP, 6 runs (47 atoms): 435 to 1,333 s each on 32 vCPUs (AMD EPYC, Intel Xeon).", "LDA permittivity and Born charges by perturbation theory in VASP (47 atoms): 1,668 s on 32 vCPUs (AMD EPYC).", "LDA relaxation under constant forces in VASP (47 atoms): 699 s on 32 vCPUs (Intel Xeon).", "LDA levels on a fine mesh in VASP (47 atoms): 658 s on 32 vCPUs (AMD EPYC).", "HSE06 single point in VASP, 2 runs (47 atoms): 1,633 to 2,578 s each on 32 vCPUs (AMD EPYC, Intel Xeon).", "dielectric-dependent hybrid single point in VASP (47 atoms): 1,315 s on 32 vCPUs (Intel Xeon)."]}